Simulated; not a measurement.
{"formula": "Sr2CaZn6", "space_group": "P6/mmm", "property": "plasma frequency and Fermi velocity", "method": {"name": "r²SCAN", "program": "Our DFT code and BoltzTraP2 26.3.1", "known_error": "In our tests on 28 metals, its plasma frequencies missed the measured ones by 13% in the median and were mostly too high, most of all in the magnets Fe and FeSn, at 1.7 and 2.6 times the measured."}, "notes": ["BoltzTraP2 interpolated the bands from 1342 irreducible k-points. The sums over the Fermi surface are at 300 K, without spin–orbit coupling. The plasma frequency is Drude's, unscreened. All electrons are taken to have one mean free path λ, which isn't calculated. Correlations that make electrons heavier are left out."], "structure": {"cell": {"a": 7.702, "c": 4.202}, "sites": [["Sr", "2c", "1/3", "2/3", 0], ["Ca", "1a", 0, 0, 0], ["Zn", "6k", 0.3293, 0, 0.5]], "relaxed_in": "r²SCAN", "starting_structure": "a calculated one from the Alexandria database"}, "values": {"plasma_frequency_eV": 5.76, "rms_fermi_velocity_1e5_m_per_s": 6.91, "resistivity_times_mean_free_path_1e-16_ohm_m2": 11.2, "lowest_plasma_frequency_eV": 5.43, "highest_plasma_frequency_eV": 5.91, "resistivity_times_mean_free_path_along_best_axis_1e-16_ohm_m2": 10.9, "resistivity_times_mean_free_path_along_worst_axis_1e-16_ohm_m2": 12.1}, "ground_state": {"method": "r²SCAN", "program": "our DFT code", "energy_above_hull_meV_per_atom": 18, "magnetic_order": "none"}, "repeats": [{"of": "a sum over the Fermi surface", "report": ["Fermi surface at 300 K, on the structure that our DFT code relaxed, by BoltzTraP2 on VASP's bands in r²SCAN without spin–orbit coupling.", "The plasma frequency is 5.91 eV in the ab plane and 5.43 along c, with a root mean square of 5.75. The root-mean-square velocity is 6.91 × 10⁵ m/s. On its own k-mesh and at 300 K, this sum has 0.64 states per eV and atom at the Fermi level.", "With one mean free path for all electrons, the resistivity times that path is 10.9 × 10⁻¹⁶ Ω m² in the ab plane and 12.1 along c, with a harmonic mean of 11.3.", "Each run chooses its own uniform k-mesh, which here has 24,768 points, so part of any difference from another run may be the mesh's."], "run_times": {"this_calculation": ["BoltzTraP2, band interpolation and Boltzmann transport, 5 runs (9 atoms, 7 bands): from 9 s (108 irreducible k-points) to 27 s (1,342 irreducible k-points) on 4 vCPUs (AMD EPYC), summing to 77 s."]}}], "notes_on_the_results": {"notes": ["The plasma frequency is 5.91 eV in the ab plane and 5.43 along c, with a root mean square of 5.76. On their own k-mesh, these sums have 0.64 states per eV and atom at the Fermi level.", "The resistivity times λ is 10.9 × 10⁻¹⁶ Ω m² in the ab plane and 12.1 along c, with a harmonic mean of 11.2."]}, "run_times": {"this_property": ["Our DFT code, r²SCAN single point with band energies (9 atoms, 250 k-points, bands at 42 k-points): 18 s on 4 vCPUs (AMD EPYC).", "Our DFT code, r²SCAN single point with band energies, 8 runs (9 atoms, 250 k-points): from 10 s (bands at 108 k-points) to 35 s (bands at 1,342 k-points) on 16 vCPUs (AMD EPYC), summing to 2.1 min.", "BoltzTraP2, band interpolation and Boltzmann transport, 5 runs (9 atoms, 7 bands): from 9 s (42 irreducible k-points) to 30 s (1,342 irreducible k-points) on 4 vCPUs (AMD EPYC), summing to 80 s.", "Together these used 40 vCPU-minutes."]}}